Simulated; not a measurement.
{"formula": "AgBiO2", "space_group": "P2_1/m", "property": "one free layer's structure and bands, and the energy to peel it off the crystal", "method": {"name": "r²SCAN+rVV10, with HSE06 for the gap that is marked so", "program": "dft", "known_error": "In our tests its exfoliation energies lay within the wide scatter of measurements for three crystals and 35% under the one measurement for a fourth, the gaps of 11 monolayers were on average a fifth narrower than tunnelling spectra give on a substrate (which itself narrows them), and the ionisation energies of three dichalcogenides were within 0.15 eV of the usual values on a substrate, so that with the narrow gaps their affinities came out 0.4 to 0.6 eV too large, while wide-gap BN's ionisation energy was 1.5 eV too small. Those tests were all without HSE06."}, "notes": ["X lies along the layer's a, and Y along its b.", "Here k is in the reciprocal vectors of the layer's cell.", "The layer's other figures leave out spin–orbit coupling.", "The layer was relaxed with about 14 Å of vacuum between its images, keeping its symmetry, and wasn't tested for distortions or unstable vibrations. Its cell is converged to about 0.3% by its stress, with any steps made between relaxations in fixed cells.", "The space group and the ground state are the bulk crystal's, as are the sizes of the errors in the later notes, though their warnings about the method hold for the layer too.", "The remaining notes are on the crystal's structure and ground state.", "r²SCAN+rVV10 puts Cu's and Ag's filled d levels too high, so such a compound's gap is typically 0.8 to 1.5 eV too narrow, and can close.", "With spin–orbit coupling a gap in r²SCAN+rVV10 is usually too narrow, so it needn't be nearer the real one than the gap without."], "caution": "Some of these results are doubtful; see the notes after them.", "structure": {"free_layer": {"layer_group_in_its_standard_setting": "p2_1/m11", "cell": {"a": 3.456, "b": 6.664, "gamma": 90.0}, "columns": ["element", "x", "y", "height_Å"], "atoms": [["Ag", 0.75, 0.0598, -1.088], ["Ag", 0.25, 0.9402, 1.088], ["Bi", 0.25, 0.5666, -1.554], ["Bi", 0.75, 0.4334, 1.554], ["O", 0.75, 0.7692, -1.786], ["O", 0.75, 0.3593, -0.509], ["O", 0.25, 0.6407, 0.509], ["O", 0.25, 0.2308, 1.786]], "relaxed_in": "r²SCAN+rVV10"}, "bulk_crystal": {"cell": {"a": 5.816, "b": 3.49, "c": 6.735, "beta": 101.22}, "sites": [["Ag", "2e", 0.1952, 0.25, 0.092], ["Bi", "2e", 0.7326, 0.25, 0.3838], ["O", "2e", 0.0933, 0.25, 0.3735], ["O", "2e", 0.3113, 0.25, 0.8201]], "relaxed_in": "r²SCAN+rVV10", "starting_structure": "a calculated one from the Alexandria database"}}, "values": {"exfoliation_energy_meV_per_Å2": 27.2, "exfoliation_energy_meV_per_atom": 80, "layer_band_gap_eV": 2.38, "layer_gap_is_direct": false, "layer_least_direct_gap_eV": 2.89, "layer_valence_top_at": "a point near k = (0.34, 0.5)", "layer_conduction_bottom_at": "Y", "layer_band_gap_hse06_eV": 3.18, "layer_band_gap_with_spin_orbit_eV": 2.19, "layer_ionisation_energy_eV": 5.02, "layer_electron_affinity_eV": 2.64, "layer_magnetic_order": "none", "layer_thickness_between_outermost_nuclei_Å": 3.57, "layer_strain_when_freed_percent": {"least": -1.1, "greatest": -1.0}, "layer_spacing_in_the_crystal_Å": 5.7, "shortest_contact_between_layers_Å": 3.31}, "ground_state": {"method": "r²SCAN+rVV10", "program": "dft", "energy_above_hull_meV_per_atom": 48, "magnetic_order": "none"}, "notes_on_the_results": {"notes": ["Where the edges lie is less sure than the gap, since other valleys may come close.", "In HSE06, by the DFT code, at the same positions and without spin–orbit coupling, the layer's gap is 3.18 eV, indirect by 0.51 eV. The crystal's gap in HSE06 is 2.58 eV.", "In the DFT code's r²SCAN+rVV10, the layer's gap is 2.19 eV with spin–orbit coupling and 2.38 eV without.", "The shortest contact between the crystal's layers is Ag–O, which may be partly a chemical bond, unlike those in the van der Waals crystals of our tests.", "The remaining notes are on the crystal's structure and ground state.", "Another structure of this formula, one from the Materials Project in space group P2_1/m too but with its atoms arranged differently, lies 22 meV per atom below the crystal."]}, "run_times": {"this_property": ["r²SCAN+rVV10 single point, 13 runs (8 atoms): from 8 s to 17 s (both of those: 28 k-points, cell with vacuum) on 4 vCPUs (AMD EPYC), summing to 2.4 min.", "r²SCAN+rVV10 relaxation in a fixed cell, 4 runs (8 atoms, 28 k-points, cell with vacuum): from 9 s (8 steps) to 10 s (7 steps) on 16 vCPUs (AMD EPYC), summing to 37 s.", "r²SCAN+rVV10 single point with band energies, 4 runs (8 atoms, cell with vacuum): from 7 s (28 k-points, bands at 56 k-points) to 8 s (24 k-points, bands at 69 k-points) on 16 vCPUs (AMD EPYC), summing to 30 s.", "r²SCAN+rVV10 single point with band energies, 2 runs (8 atoms, cell with vacuum): 16 s (24 k-points, bands at 14 k-points) and 20 s (28 k-points, bands at 28 k-points) on 4 vCPUs (AMD EPYC).", "HSE06 single point with band energies, 2 runs (8 atoms): 15 s (72 k-points, bands at 6 k-points) and 17 s (24 k-points, bands at 5 k-points, cell with vacuum) on 16 vCPUs (AMD EPYC).", "r²SCAN+rVV10+SOC single point with band energies, 2 runs (8 atoms, 16 k-points, cell with vacuum): 7 s (bands at 16 k-points) and 11 s (with a search for the band edges over many further k-points) on 16 vCPUs (AMD EPYC).", "Together these used 43 vCPU-minutes."]}}